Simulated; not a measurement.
{"formula": "BaTiGeO5", "space_group": "C2/c", "property": "Seebeck coefficient against doping and temperature", "of": {"carriers": "electrons"}, "method": {"name": "Boltzmann equation at a constant relaxation time, on r²SCAN's bands with spin–orbit coupling", "program": "The DFT code and BoltzTraP2 26.3.1", "known_error": "In our only tests with gaps over 1 eV in r²SCAN, on three oxides and TiCoSb, whose gaps reach 2.2 eV, it fell short of all 14 measured coefficients, typically by a third."}, "notes": ["BoltzTraP2 interpolated the bands from 212 k-points that symmetry leaves distinct, and misses further points near the edges by about 2 meV.", "Each mass is that of one parabolic band with as many electrons and the same conductivity or Seebeck coefficient.", "The values without an axis are for grains of all orientations side by side. In so low a symmetry the axes are the conductivity's principal ones, which are found anew at each doping and temperature.", "While one sign of carrier conducts, the coefficient depends on how the relaxation time changes with energy, and not on its length. The second set of values has scattering in proportion to the density of states, which in doped crystals missed measurements by more, nearly always falling short, and sometimes had the wrong sign.", "Doping only moves the Fermi level in the static crystal's bands, which is crude at 10²¹ per cm³. Phonon drag and polarons are left out, and whether the crystal can be so doped or so heated isn't calculated.", "The remaining notes are on the crystal's structure and ground state.", "In a wide-gap oxide of Ti, V, Nb, Ta, Mo or W, the gap in r²SCAN is typically 0 to 15% below the measured edge of absorption, by our tests."], "caution": "Some of these results are doubtful; see the notes after them.", "structure": {"cell": {"a": 6.971, "b": 9.321, "c": 7.29, "beta": 113.1}, "sites": [["Ba", "4e", 0, 0.3322, 0.25], ["Ti", "4a", 0, 0, 0], ["Ge", "4e", 0, 0.6919, 0.25], ["O", "4e", 0, 0.0511, 0.25], ["O", "8f", 0.0903, 0.1993, 0.6025], ["O", "8f", 0.1985, 0.4225, 0.9094]], "relaxed_in": "r²SCAN", "starting_structure": "a calculated one from the Alexandria database"}, "values": {"net_doping_per_cm3": [1e+18, 1e+19, 1e+20, 1e+21], "seebeck_coefficient_microvolt_per_K": {"300 K": [-591, -395, -219, -88], "600 K": [-711, -513, -319, -141], "900 K": [-768, -570, -373, -186]}, "seebeck_coefficient_with_scattering_by_density_of_states_microvolt_per_K": {"300 K": [-487, -292, -116, -44], "600 K": [-614, -416, -226, -80], "900 K": [-686, -488, -292, -118]}, "seebeck_coefficient_by_axis_microvolt_per_K": {"best conducting": {"300 K": [-606, -410, -233, -96], "600 K": [-721, -523, -328, -143], "900 K": [-770, -572, -375, -183]}, "second": {"300 K": [-566, -371, -194, -61], "600 K": [-688, -490, -298, -134], "900 K": [-766, -568, -373, -197]}, "third": {"300 K": [-548, -351, -172, -51], "600 K": [-670, -472, -280, -126], "900 K": [-755, -557, -362, -192]}}, "conductivity_over_relaxation_time_1e18_per_ohm_m_s": {"300 K": [0.017, 0.17, 1.6, 13], "600 K": [0.013, 0.13, 1.3, 11], "900 K": [0.01, 0.1, 1.0, 8.8]}, "conductivity_over_relaxation_time_by_axis_1e18_per_ohm_m_s": {"best conducting": {"300 K": [0.035, 0.35, 3.4, 30], "600 K": [0.029, 0.29, 2.9, 26], "900 K": [0.024, 0.23, 2.3, 21]}, "second": {"300 K": [0.01, 0.1, 0.9, 5.4], "600 K": [0.0062, 0.062, 0.59, 4.3], "900 K": [0.0046, 0.045, 0.45, 3.8]}, "third": {"300 K": [0.0068, 0.067, 0.56, 2.5], "600 K": [0.0035, 0.034, 0.32, 2.1], "900 K": [0.0024, 0.024, 0.23, 1.9]}}, "fermi_level_above_the_conduction_band_bottom_eV": {"300 K": [-0.1, -0.04, 0.02, 0.13], "600 K": [-0.29, -0.17, -0.05, 0.1], "900 K": [-0.5, -0.32, -0.14, 0.06]}, "conductivity_mass_in_electron_masses": {"300 K": [1.6, 1.6, 1.7, 2.2], "600 K": [2.2, 2.2, 2.2, 2.6], "900 K": [2.8, 2.8, 2.8, 3.2]}, "seebeck_mass_in_electron_masses": {"300 K": [2.1, 2.2, 2.4, 3.1], "600 K": [2.7, 2.7, 2.7, 2.8], "900 K": [2.8, 2.8, 2.8, 2.8]}, "highest_power_factor_over_relaxation_time_1e10_W_per_m_K2_s": {"300 K": 11, "600 K": 22, "900 K": 31}, "doping_at_that_power_factor_per_cm3": {"300 K": 5e+20, "600 K": 7e+20, "900 K": 1e+21}, "seebeck_coefficient_at_that_power_factor_microvolt_per_K": {"300 K": -125, "600 K": -166, "900 K": -186}, "gap_of_these_bands_eV": 3.1}, "ground_state": {"method": "r²SCAN", "program": "dft", "energy_above_hull_meV_per_atom": 33, "magnetic_order": "none"}, "notes_on_the_results": {"notes": ["The bands have a gap of 3.10 eV, against a gap of 3.10 eV without spin–orbit coupling.", "Within 0.3 eV of their bottom, the conduction bands have minima at Γ (one valley) and at the zone-boundary point k = (0, 0, 0.5) (one valley, 0.30 eV higher). Here k is in the reciprocal axes of the conventional cell. Valleys with a barrier of under 15 meV between them count as one.", "The highest power factor is sought among the dopings of 10¹⁷ to 10²¹ per cm³ that give the coefficient the carriers' own sign, and leave the Fermi level within 0.5 eV of the gap. At 900 K it is still rising at one of those limits."]}, "run_times": {"this_property": ["r²SCAN+SOC single point with band energies, 2 runs (16 atoms, 45 k-points): 14 s (bands at 54 k-points) and 78 s (bands at 194 k-points) on 16 vCPUs.", "BoltzTraP2, band interpolation and Boltzmann transport (16 atoms, 17 bands, 212 irreducible k-points): 5 s on 4 vCPUs (AMD EPYC).", "BoltzTraP2, band interpolation and search for valleys (16 atoms, 17 bands, 212 irreducible k-points): 2 s on 4 vCPUs (AMD EPYC).", "Together these used 25 vCPU-minutes."]}}